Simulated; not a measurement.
{"formula": "Ni2Pt3", "space_group": "P-1", "property": "plasma frequency and Fermi velocity", "method": {"name": "r²SCAN", "program": "The DFT code and BoltzTraP2 26.3.1", "known_error": "In our tests on 28 metals, its plasma frequencies missed the measured ones by 13% in the median and were mostly too high, most of all in the magnets Fe and FeSn, at 1.7 and 2.6 times the measured."}, "notes": ["BoltzTraP2 interpolated the bands from 6301 irreducible k-points. The sums over the Fermi surface are at 300 K, without spin–orbit coupling. The plasma frequency is Drude's, unscreened. All electrons are taken to have one mean free path λ, which isn't calculated. Correlations that make electrons heavier are left out.", "These are the figures of the magnetic order that is given, and can change much with that order.", "The remaining notes are on the crystal's structure and ground state.", "r²SCAN can give a metal moments that are too large, or that the real one lacks, and can choose the wrong order."], "structure": {"cell": {"a": 4.651, "b": 4.658, "c": 7.056, "alpha": 71.27, "beta": 71.46, "gamma": 81.29}, "sites": [["Ni", "2i", 0.2445, 0.2522, 0.2535], ["Ni", "2i", 0.2464, 0.6447, 0.4488], ["Pt", "2i", 0.2426, 0.054, 0.6356], ["Pt", "2i", 0.2504, 0.8473, 0.0574], ["Pt", "2i", 0.2602, 0.4597, 0.8361]], "relaxed_in": "r²SCAN", "starting_structure": "a calculated one from the Alexandria database"}, "values": {"plasma_frequency_eV": 4.14, "rms_fermi_velocity_1e5_m_per_s": 3.29, "resistivity_times_mean_free_path_1e-16_ohm_m2": 11.5, "lowest_plasma_frequency_eV": 3.72, "highest_plasma_frequency_eV": 4.51, "resistivity_times_mean_free_path_along_best_axis_1e-16_ohm_m2": 10.4, "resistivity_times_mean_free_path_along_worst_axis_1e-16_ohm_m2": 12.5, "spin_polarisation_of_current_percent": 24}, "ground_state": {"method": "r²SCAN", "program": "dft", "energy_above_hull_meV_per_atom": 40, "magnetic_order": "ferromagnetic"}, "notes_on_the_results": {"notes": ["The plasma frequency is 4.51 eV at 17° from [101], 4.15 at 7° from b and 3.72 at 19° from the normal to the bc plane, with a root mean square of 4.14.", "The resistivity times λ is 10.4 × 10⁻¹⁶ Ω m² at 16° from c, 11.9 at 16° from the normal to the ac plane and 12.5 at 25° from the normal to the bc plane, with a harmonic mean of 11.5.", "The mean plasma frequency is 3.26 eV for the majority spin and 2.56 eV for the minority spin, which add in squares. In these sums the two spins have 0.17 and 0.66 states per eV and atom, with root-mean-square velocities of 5.70 and 2.28 × 10⁵ m/s. With one relaxation time, the current's spin polarisation is 24%, in favour of the majority spin."]}, "run_times": {"this_property": ["r²SCAN single point with band energies, 29 runs (10 atoms, 672 k-points, spin-polarised): from 59 s (bands at 289 k-points) to 1.7 min (bands at 394 k-points) on 16 vCPUs (AMD EPYC), summing to 35 min.", "BoltzTraP2, band interpolation and Boltzmann transport, 3 runs (10 atoms, 20 bands): from 14 s (304 irreducible k-points) to 38 s (2,201 irreducible k-points) on 4 vCPUs (AMD EPYC), summing to 76 s.", "BoltzTraP2, band interpolation and Boltzmann transport (10 atoms, 20 bands, 6,301 irreducible k-points): 2.0 min on 32 vCPUs (Intel Xeon).", "Together these used 11 vCPU-hours."]}}